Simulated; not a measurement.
{"formula": "Ag3RuO4", "space_group": "P4_122", "property": "electronic permittivity and Born charges", "method": {"name": "HSE06 perturbation theory, with the ions held, on the structure from r²SCAN, in its magnetic order", "program": "dft", "known_error": "In our tests of HSE06 on 15 magnetic insulators, beside four in which it gave no value or didn't finish, the electronic permittivity was typically 6% from the measured one, and no crystal's mean error was much over 10%, except in two compounds of Eu, whose values were 20 and 51% too high, but no tested crystal had a moment on a 4d or 5d metal."}, "notes": ["The indices and the reflectance, at normal incidence, hold well below the gap and above the vibrations, and the polarisability is by Clausius and Mossotti's relation. A single permittivity is a mean over directions, and the single index and the reflectance follow from the mean electronic permittivity. The principal indices are listed lowest first, and the birefringence is their spread.", "Tensors have x along a and y in the plane of a and b, and a Born tensor is that of the atom at its site's listed position, with a row for each direction of the field. An element's sites are numbered in the structure's order.", "The structure's stability wasn't tested in HSE06.", "The remaining notes are on the crystal's structure and ground state.", "r²SCAN can choose the wrong magnetic order, or give one to a crystal that really has none."], "caution": "Some of these results are doubtful; see the notes after them.", "values": {"electronic_permittivity": 8.04, "refractive_index": 2.84, "principal_refractive_indices": [2.831, 2.839, 2.839], "birefringence": 0.008, "reflectance_below_the_gap": 0.229, "electronic_polarisability_Å3_per_formula_unit": 17.9, "electronic_permittivity_tensor": [[8.06, 0, 0], [0, 8.06, 0], [0, 0, 8.01]], "born_charges_e": [{"site": "Ag1", "mean": 1.31, "tensor": [[1.95, 0, -0.08], [0, 0.77, 0], [-0.22, 0, 1.2]]}, {"site": "Ag2", "mean": 1.25, "tensor": [[1.22, 0, -0.63], [0, 1.09, 0], [-0.56, 0, 1.42]]}, {"site": "Ag3", "mean": 1.54, "tensor": [[0.9, 0, 0.21], [0, 2.1, 0], [0.24, 0, 1.61]]}, {"site": "Ru", "mean": 6.51, "tensor": [[6.97, 0, 2.08], [0, 6.22, 0], [1.66, 0, 6.34]]}, {"site": "O1", "mean": -2.53, "tensor": [[-2.93, -1.36, -0.24], [-1.7, -3.16, -0.28], [-0.41, -0.07, -1.49]]}, {"site": "O2", "mean": -2.77, "tensor": [[-2.34, 1.14, -0.86], [1.1, -2.19, 0.9], [-0.87, 0.78, -3.79]]}]}, "structure": {"cell": {"a": 7.138, "c": 8.384}, "sites": [["Ag", "4a", 0, 0.1888, 0], ["Ag", "4a", 0, 0.743, 0], ["Ag", "4b", 0.5, 0.7996, 0], ["Ru", "4b", 0.5, 0.2844, 0], ["O", "8d", 0.0967, 0.3077, 0.7369], ["O", "8d", 0.3063, 0.486, 0.9829]], "relaxed_in": "r²SCAN", "starting_structure": "a measured one from the Crystallography Open Database"}, "ground_state": {"method": "r²SCAN", "program": "dft", "energy_above_hull_meV_per_atom": 16, "magnetic_order": "antiferromagnetic"}, "notes_on_the_results": {"notes": ["Where the gap without exact exchange is narrow or closed, as it is here, HSE06's electronic permittivity can be far off.", "The remaining notes are on the crystal's structure and ground state.", "Without a U, the gap in r²SCAN of a compound with moments on an open d shell can be several times too narrow.", "The ground state leaves out spin–orbit coupling, which is strong on Ru, and can change or remove the moments, and with them the order and any gap."]}, "run_times": {"this_property": ["HSE06 single point (64 atoms, 3×3×3 k-mesh, spin-polarised): 12 min on 16 vCPUs (AMD EPYC).", "HSE06 DFPT permittivity and Born charges with their ground state (64 atoms, 3×3×3 k-mesh, further k-points of its own for the field's response, spin-polarised): 88 min on 32 vCPUs (Intel Xeon).", "Together these used 50 vCPU-hours."]}}